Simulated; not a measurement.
{"formula": "Li2TlBi", "space_group": "Fm-3m", "property": "effective masses", "method": {"name": "r²SCAN without spin–orbit coupling or phonons, as the bare bands' conductivity masses, averaged over each edge's carriers at 300 K", "program": "The DFT code and BoltzTraP2 26.3.1"}, "notes": ["The distance to the next band is the least at one k-point, among the states within 0.1 eV of the edge.", "Spin–orbit coupling on its heavy atoms can change the masses markedly.", "The remaining notes are on the crystal's structure and ground state.", "The ground state's two gaps alone don't show whether spin–orbit coupling has inverted the bands.", "Without spin–orbit coupling, the gap in r²SCAN of a compound of Pb, Bi or Po can be far wider than the real one, as it is in PbTe and Bi₂Te₃."], "caution": "Some of these results are doubtful; see the notes after them.", "structure": {"cell": {"a": 7.154}, "sites": [["Li", "8c", 0.25, 0.25, 0.25], ["Tl", "4a", 0, 0, 0], ["Bi", "4b", 0.5, 0.5, 0.5]], "relaxed_in": "r²SCAN", "starting_structure": "a calculated one from the Materials Project"}, "values": {"electron_mass_mₑ": 0.1, "electron_density_of_states_mass_mₑ": 0.22, "effective_density_of_conduction_states_at_300_K_per_cm3": 2.6e+18, "conduction_bottom_at": "L", "distance_to_the_next_conduction_band_eV": 0.54, "hole_mass_mₑ": 0.089, "hole_density_of_states_mass_mₑ": 0.19, "effective_density_of_valence_states_at_300_K_per_cm3": 2e+18, "valence_top_at": "L", "distance_to_the_next_valence_band_eV": 0.76}, "ground_state": {"method": "r²SCAN", "program": "dft", "energy_above_hull_meV_per_atom": 12, "magnetic_order": "none"}, "notes_on_the_results": {"notes": ["HSE06 leaves no gap, so the real crystal may be a semimetal without these band edges."], "on_the_method": {"known_error": "These bands' gap is far from HSE06's, which our tests don't cover, and a light band's mass can then be off by a factor of two or more."}}, "run_times": {"this_property": ["r²SCAN single point with band energies, 6 runs (4 atoms, 6×6×6 k-mesh): from 4 s (bands at 29 k-points) to 15 s (bands at 320 k-points) on 4 vCPUs (Intel Xeon), summing to 59 s.", "BoltzTraP2, band interpolation and Boltzmann transport (4 atoms, 2 bands, 613 irreducible k-points): 25 s on 4 vCPUs (AMD EPYC).", "Together these used 5.6 vCPU-minutes."]}}